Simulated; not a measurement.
{"formula": "Mg2CoGa3", "space_group": "Cmcm", "property": "orbital make-up of the electronic states", "method": {"name": "r²SCAN, with Löwdin's projections of the states", "program": "our DFT code", "known_error": "In our tests on 61 crystals, our DFT code and VASP agreed within 0.05 eV on a centre and 1 point on a share nine times in ten, but another choice of orbitals often changes a share by 10 to 60% of itself, and typically moves a centre by 0.1 eV, or by 0.3 for an early metal's d and 0.7 for a metal's p."}, "notes": ["Our DFT code projects the states on free atoms' orbitals, made orthogonal by Löwdin's method, and our own script averages over energy, so counts and shares are approximate.", "A shell's centre is the mean energy of the middle 80% of its filled states, over all its element's atoms, and its marks are the means around their 10% and 90% points. Its count includes its share of the bonds, so a formally empty shell has one too.", "Energies are from the Fermi level, and states are counted down to −12 eV, or −17 for Ga 4s and Ga 4p. A shell may have gaps between its marks, so its centre is a mean and needn't be a level. Weight in a distant band can pull a mark far out, and the centre too.", "Densities of states are of both spins, and are converged to about 5%, except beside narrow peaks and in dips. Those at the Fermi level are averaged over about 0.1 eV, so beside a steep edge they take in its tail.", "The rest of the states lies in shells that aren't named, such as most elements' outer s, or in no orbital, as between the atoms. Most metals' empty p shells aren't projected on, so their neighbours' counts and shares take in part of that weight.", "The remaining notes are on the crystal's structure and ground state.", "r²SCAN puts the magnetic metals Cr, Fe and Co too low in energy beside many of their compounds, so one that has been made can seem unstable, most of all where that element is among its competing phases."], "caution": "The crystal's structure or ground state is in some doubt; see the notes after the results.", "structure": {"cell": {"a": 5.258, "b": 8.531, "c": 8.369}, "sites": [["Mg", "8f", 0, 0.3281, 0.0656], ["Co", "4c", 0, 0.839, 0.25], ["Ga", "4a", 0, 0, 0], ["Ga", "8g", 0.2393, 0.5916, 0.25]], "relaxed_in": "r²SCAN", "starting_structure": "a calculated one, made by putting other elements into a structure from the Materials Project or the Crystallography Open Database and relaxing it with the learned potential PET-OMat"}, "values": {"filled_shells": {"Co 3d": {"electrons_per_atom": 8.1, "centre_eV": -1.75, "lower_mark_eV": -3.1, "upper_mark_eV": -0.5}, "Ga 4s": {"electrons_per_atom": 1.2, "centre_eV": -7.05, "lower_mark_eV": -10.7, "upper_mark_eV": -2.3}, "Ga 4p": {"electrons_per_atom": 2.8, "centre_eV": -4.01, "lower_mark_eV": -8.6, "upper_mark_eV": -1.0}}, "states_at_the_fermi_level_per_eV_per_atom": 0.35, "mean_states_per_eV_per_atom_in_ranges_from_the_fermi_level": {"−1.5 to 0 eV": 0.55, "−0.3 to 0 eV": 0.39, "0 to 0.3 eV": 0.38, "0 to 1.5 eV": 0.37}, "shares_at_the_fermi_level_percent": {"Co 3d": 48, "Ga 4p": 35, "Ga 4s": 6, "the rest": 10}, "states_at_the_fermi_level_per_eV_per_atom_of_its_element": {"Co 3d": 1.01, "Ga 4s": 0.045, "Ga 4p": 0.24}}, "ground_state": {"method": "r²SCAN", "program": "our DFT code", "energy_above_hull_meV_per_atom": 27, "magnetic_order": "antiferromagnetic", "kind_of_order_is_decided_in_this_method": false}, "notes_on_the_results": {"notes": ["Within 1.5 eV of the Fermi level the density of states, per eV and atom and averaged over about 0.1 eV, is highest (0.92) at −1.40 eV. Within 1.5 eV of the Fermi level it is lowest (0.31) at +0.50 eV.", "The remaining notes are on the crystal's structure and ground state.", "The magnetic order is undecided, since the lowest states are too close to rank with confidence. DFT often gives a metal weak moments that the real one lacks, so this one's may not be real."]}, "run_times": {"this_property": ["Our DFT code, r²SCAN single point with density of states (24 atoms, 192 k-points, 900-point k-mesh for the density of states, spin-polarised): 6.6 min on 16 vCPUs (AMD EPYC)."]}}